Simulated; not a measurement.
{"formula": "Y3Si5ON9", "space_group": "Pbcm", "property": "band gap", "method": {"name": "HSE06, without phonons or spin–orbit coupling, but for the values that name the coupling", "program": "dft", "known_error": "In our tests on 150 semiconductors to which it gave 1 to 4 eV, HSE06 missed the measured gap by 0.3 eV on average, and was up to about 1 eV too narrow in ionic ones."}, "notes": ["Coordinates of k are in the reciprocal axes of the conventional cell."], "values": {"band_gap_eV": 3.82, "gap_type": "indirect", "valence_top_at": "zone-boundary point k = (0.5, 0, 0)", "conduction_bottom_at": "Γ", "least_direct_gap_eV": 4.32, "least_direct_gap_at": "Γ", "band_gap_with_spin_orbit_eV": 3.82}, "measured": ["Measured: band gap 4.0 eV (powder)."], "structure": {"cell": {"a": 4.974, "b": 16.15, "c": 10.664}, "sites": [["Y", "4d", 0.2961, 0.204, 0.25], ["Y", "8e", 0.3375, 0.0999, 0.5713], ["Si", "4c", 0.8176, 0.25, 0], ["Si", "4d", 0.2511, 0.83, 0.25], ["Si", "4d", 0.3901, 0.027, 0.25], ["Si", "8e", 0.1042, 0.5762, 0.1037], ["O", "4d", 0.0818, 0.3329, 0.25], ["N", "4a", 0, 0, 0], ["N", "4d", 0.0588, 0.0629, 0.25], ["N", "4d", 0.404, 0.9242, 0.25], ["N", "8e", 0.0231, 0.1706, 0.056], ["N", "8e", 0.3895, 0.7176, 0.621], ["N", "8e", 0.4471, 0.5676, 0.1203]], "relaxed_in": "r²SCAN", "starting_structure": "a measured one from the Crystallography Open Database"}, "ground_state": {"method": "r²SCAN", "program": "dft", "energy_above_hull_meV_per_atom": 0, "band_gap_eV": 2.98, "magnetic_order": "none"}, "notes_on_the_results": {"notes": ["Spin–orbit coupling doesn't change the gap in r²SCAN on this structure, and so is taken not to change HSE06's."]}, "run_times": {"this_property": ["HSE06 single point with band energies (72 atoms, 8 k-points, bands at 4 k-points): 58 s on 32 vCPUs (AMD EPYC).", "r²SCAN+SOC single point with band energies (72 atoms, 16 k-points, with a search for the band edges over many further k-points): 72 s on 16 vCPUs (AMD EPYC).", "Together these used 50 vCPU-minutes.", "Of these, the runs added for a study of the band edges with spin–orbit coupling (methods run: r²SCAN+SOC) used 19 vCPU-minutes.", "A calculation may also rest on runs that weren't added for it."]}}